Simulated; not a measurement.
{"formula": "Gd(NO3)3·6H2O", "space_group": "P-1", "property": "orbital make-up of the electronic states", "method": {"name": "r²SCAN+rVV10, with Löwdin's projections of the states", "program": "our DFT code", "known_error": "In our tests on 61 crystals, our DFT code and VASP agreed within 0.05 eV on a centre and 1 point on a share nine times in ten, but another choice of orbitals often changes a share by 10 to 60% of itself, and typically moves a centre by 0.1 eV, or by 0.3 for an early metal's d and 0.7 for a metal's p."}, "notes": ["Our DFT code projects the states on free atoms' orbitals, made orthogonal by Löwdin's method, and our own script averages over energy, so counts and shares are approximate.", "A shell's centre is the mean energy of the middle 80% of its filled states, over all its element's atoms, and its marks are the means around their 10% and 90% points. Its count includes its share of the bonds, so a formally empty shell has one too.", "What a shell has below the lowest energy that is counted, as in the 2s bands of N, O and F, is left out, so its count can be short.", "r²SCAN puts Gd's filled 4f states about 3 eV too high, and its empty ones too low.", "Energies are from the valence-band top, and states are counted down to −12 eV. A shell may have gaps between its marks, so its centre is a mean and needn't be a level. Weight in a distant band can pull a mark far out, and the centre too.", "The shares of the highest filled and the lowest empty state are means over any states that are degenerate with them. Those within 0.3 eV can differ, since a flatter band nearby can outweigh that state.", "The rest of the states lies in shells that aren't named, such as most elements' outer s, or in no orbital, as between the atoms. Most metals' empty p shells aren't projected on, so their neighbours' counts and shares take in part of that weight.", "The d shell of Gd is wide enough to take in part of the neighbours' states, so its weight in the filled states can be too high.", "These states are calculated without spin–orbit coupling, which would split Gd 4f.", "The remaining notes are on the crystal's structure and ground state.", "In a crystal of molecules, the gap in r²SCAN+rVV10 was typically 35 to 45% narrower than by G₀W₀ in our tests.", "r²SCAN+rVV10 can choose the wrong magnetic order, or give one to a crystal that really has none."], "caution": "The crystal's structure or ground state is in some doubt; see the notes after the results.", "values": {"filled_shells": {"N 2p": {"electrons_per_atom": 1.8, "centre_eV": -7.61, "lower_mark_eV": -8.2, "upper_mark_eV": -6.9}, "H 1s": {"electrons_per_atom": 0.4, "centre_eV": -6.63, "lower_mark_eV": -8.0, "upper_mark_eV": -4.0}, "Gd 5d": {"electrons_per_atom": 1.1, "centre_eV": -3.61, "lower_mark_eV": -8.0, "upper_mark_eV": -0.9}, "Gd 4f": {"electrons_per_atom": 7.1, "centre_eV": -2.26, "lower_mark_eV": -2.6, "upper_mark_eV": -1.8}, "O 2p": {"electrons_per_atom": 4.7, "centre_eV": -3.22, "lower_mark_eV": -7.7, "upper_mark_eV": -0.7}}, "shares_within_0.3_eV_of_the_valence_band_top_percent": {"O 2p": 96, "Gd 4f": 1, "Gd 5d": 1, "the rest": 1}, "shares_within_0.3_eV_of_the_conduction_band_bottom_percent": {"O 2p": 54, "N 2p": 38, "Gd 5d": 2, "Gd 4f": 2, "H 1s": 1, "the rest": 3}, "shares_of_the_highest_filled_state_percent": {"O 2p": 96, "Gd 4f": 2, "Gd 5d": 1, "the rest": 1}, "shares_of_the_lowest_empty_state_percent": {"O 2p": 53, "N 2p": 38, "Gd 4f": 2, "H 1s": 2, "Gd 5d": 2, "the rest": 3}, "other_spins_edge_below_the_valence_band_top_eV": 0.08, "other_spins_edge_above_the_conduction_band_bottom_eV": 0.01, "top_and_bottom_have_opposite_spins": true}, "structure": {"cell": {"a": 6.544, "b": 8.873, "c": 11.466, "alpha": 70.6, "beta": 89.46, "gamma": 69.67}, "sites": [["N", "2i", 0.078, 0.16, 0.0054], ["N", "2i", 0.0802, 0.1782, 0.6794], ["N", "2i", 0.1842, 0.2642, 0.3157], ["H", "2i", 0.1851, 0.5363, 0.9949], ["H", "2i", 0.2218, 0.5219, 0.4916], ["H", "2i", 0.2256, 0.8359, 0.4383], ["H", "2i", 0.2745, 0.8294, 0.8896], ["H", "2i", 0.3089, 0.7245, 0.1601], ["H", "2i", 0.3742, 0.6823, 0.6352], ["H", "2i", 0.3901, 0.6726, 0.7765], ["H", "2i", 0.3783, 0.8845, 0.1139], ["H", "2i", 0.3871, 0.3633, 0.0254], ["H", "2i", 0.4275, 0.3505, 0.552], ["H", "2i", 0.3969, 0.903, 0.4712], ["H", "2i", 0.451, 0.8766, 0.8102], ["Gd", "2i", 0.1972, 0.4156, 0.7711], ["O", "2i", -0.0006, 0.0791, 0.0913], ["O", "2i", 0.0442, 0.0783, 0.6378], ["O", "2i", 0.047, 0.7003, 0.0778], ["O", "2i", 0.0611, 0.6732, 0.3374], ["O", "2i", 0.0812, 0.328, 0.392], ["O", "2i", 0.1116, 0.3448, 0.2012], ["O", "2i", 0.2607, 0.1385, 0.7421], ["O", "2i", 0.2779, 0.1091, 0.9965], ["O", "2i", 0.2747, 0.4561, 0.9578], ["O", "2i", 0.3076, 0.4411, 0.5703], ["O", "2i", 0.3481, 0.1319, 0.3491], ["O", "2i", 0.3799, 0.6087, 0.7222], ["O", "2i", 0.3702, 0.798, 0.4848], ["O", "2i", 0.42, 0.7798, 0.8658], ["O", "2i", 0.4268, 0.7641, 0.1677]], "relaxed_in": "r²SCAN+rVV10", "starting_structure": "a measured one from the Crystallography Open Database"}, "ground_state": {"method": "r²SCAN+rVV10", "program": "our DFT code", "energy_above_hull_meV_per_atom": 0, "magnetic_order": "ferromagnetic", "kind_of_order_is_decided_in_this_method": false}, "notes_on_the_results": {"notes": ["The remaining notes are on the crystal's structure and ground state.", "Its volume ends 5% smaller than in the measured structure from which it began. The calculation leaves out thermal and zero-point expansion.", "The magnetic order is undecided, since the lowest states are too close to rank with confidence."]}, "run_times": {"this_property": ["Our DFT code, r²SCAN+rVV10 single point with density of states (62 atoms, 48 k-points, 378-point k-mesh for the density of states, spin-polarised): 10 min on 16 vCPUs (Intel Xeon)."]}}